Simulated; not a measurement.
{"subject": "Diffusion of one Pt adatom on two layers of pseudomorphic Ag on Pt(111)", "series": ["Adatoms on two layers of pseudomorphic Ag on Pt(111), in which the adatom changes", "Pt adatoms on Pt(111), with a pseudomorphic cap beneath them, in which the cap changes"], "substrate": "The cell has Ag₃₂Pt₄₈ and one adatom, in 11.08 × 11.08 Å at 60°, and is 24.6 Å high. It was cut from the fcc crystal (a = 3.918 Å in PBEsol), with close-packed rows along x, and its lowest 32 atoms are held. The added element's arrangement is a chosen model, begun on the sites that continue the metal's own stacking, and wasn't compared with others, such as mixed, clustered or misfitted ones. The clean slab was relaxed in each semilocal method, also from one random shake, which found nothing lower by over 0.02 eV. No other reconstruction was tried, whatever the real face does.", "method": {"PBEsol": "Plane-wave PAW in the DFT code, with a cutoff of 420 eV (the middle of a smooth one), 3 × 3 k-points centred on Γ, Gaussian smearing of 0.15 eV extrapolated to zero, and a dipole correction. Sites and saddles were run without spin, unless a test of each found a lower magnetic state. Each site and saddle is converged to 0.03 eV/Å on DFT's own forces, and each saddle's DFT curvature along its path is negative or nearly zero, unless a doubt says otherwise. Forces had an SCF tolerance of 1e-6 eV an atom, which is looser than the default. Each energy had the default, and the program's search for lower electronic states. In a magnetic slab that search keeps the order of the slab's moments.", "r²SCAN+rVV10": "Converged in the same way at its own lattice constant (+0.2%), with a cutoff of 570 eV. PBEsol's points didn't give its barriers, so it had a search of its own, from those paths.", "RPBE": "Converged in the same way at its own lattice constant (+1.9%), with a cutoff of 420 eV. PBEsol's points didn't give its barriers, so it had a search of its own, from those paths.", "search": "The learned potential PET-MAD-S v1.6.0 and then PET-OMAD-S v1.0.0, corrected to this case's 14 PBEsol points, proposed the structures. From 6 unlike places it found 3 sites and traced 3 paths between sites, and 6 exchanges with one surface atom, of which DFT followed the lowest if it came within about 0.6 eV of the hops. Every energy here is DFT's, but which sites a saddle joins, and the stability of each point in other directions, rest on that corrected potential. An exchange that DFT didn't follow can still end far below the adatom's lowest site.", "left_out": "The energies have no zero-point or thermal part, and no spin–orbit coupling. The cell is neutral, and the surface has no defects but those named."}, "known_errors": ["No measurement on a strained, capped, alloyed or partly covered metal was compared. Against 87 measured barriers on flat faces, mostly of metals, r²SCAN+rVV10's median error is 26% (0.08 eV), more often too high than too low, which misses our mark of 20%. Between cases that share an adatom or a substrate and differ by over 0.1 eV, it has the right order in 169 of 186 pairs, with a mean error of 47% of the mean difference. The measurements have errors too, and those of different laboratories sometimes differ severalfold. On the 67 that all three have, the median errors are 25% in r²SCAN+rVV10, 26% in PBEsol and 19% in RPBE.", "Against 26 measured adsorption energies of metal atoms, nearly all on metals, r²SCAN+rVV10's median error is 26% (0.53 eV; always guessing the measured median gives 15%), and it binds too strongly in 21. That misses our mark of 10%.", "A harder search from other starts, begun on another potential, was made for 24 random cases of this sort. It changed none of 31 barriers by over 0.03 eV, and 2 more had a value in only one of the searches. Rearranged structures are only met by chance, and it met one over 0.1 eV below the usual search's lowest in 1 of those cases. In one its lowest site was 1.6 eV (20%) higher.", "In 15 random cases on flat metals, two more layers with a finer k-mesh and more vacuum changed barriers by a mean of 0.01 eV (2% of their mean size) and at most 0.03 eV, and adsorption energies by a mean of 0.04 eV (1% or less of their mean size) and at most 0.14 eV. In 1 case the larger cell gave no barrier. In one more the two cells' lowest sites were unlike structures, 2.8 eV apart.", "In 11 random cases on flat metals, a wider cell changed barriers by a mean of 0.01 eV (3% of their mean size) and at most 0.07 eV, and adsorption energies by a mean of 0.04 eV (1% of their mean size) and at most 0.11 eV. In one more the two cells' lowest sites were unlike structures, 1.1 eV apart."], "meanings": "An adsorption energy is from the clean slab and the free atom, and is negative where the atom binds. A barrier for hopping is the highest saddle on the lowest route that was found from the adatom's lowest site to a copy of it, less that site's energy. A structure counts as rearranged, and not as a site, if an atom of the slab has left its place, or if the adatom lies over 2 Å below where it would touch the slab from above (by covalent radii).", "doubts": ["Some of these results are doubtful; see the notes after them."], "energies_eV": {"barrier for hopping, in the easiest direction": {"PBEsol": 0.045, "r²SCAN+rVV10": 0.055, "RPBE": 0.098}, "adsorption energy": {"PBEsol": -4.219, "r²SCAN+rVV10": -3.999, "RPBE": -3.155}}, "agreement_between_methods": ["The barrier for hopping spans 0.053 eV among these 3 methods, or 80% of their mean size.", "The adsorption energy spans 1.064 eV among these 3 methods, or 28% of their mean size.", "They agree on the sign of each energy that more than one of them gives."], "rates_per_second": {"about": "At 25, 100, 250 and 400 °C, for crossing one copy of that saddle from the site that its barrier counts from, by transition-state theory with no tunnelling or recrossing. Every method takes PBEsol's prefactors, which treat the adatom alone, on a held slab, as a quantum harmonic oscillator. The prefactors haven't been checked against measurements, and an error of 0.1 eV in a barrier changes a rate 49-fold at 25 °C and 5.6-fold at 400 °C.", "hopping, in the easiest direction": {"prefactor": "1.8e12, 1.8e12, 1.8e12, 1.8e12 (from vibrations of 2.0, 2.0 and 4.0 THz at the site, and 2.2 and 4.0 THz across the saddle)", "note": "The barrier is under 3 kT from 25 °C in PBEsol and r²SCAN+rVV10, and from 250 °C in RPBE. The motion is then no longer by separate hops, and the rate is only a scale.", "PBEsol": "3.1e11, 4.4e11, 6.6e11, 8.2e11", "r²SCAN+rVV10": "2.1e11, 3.2e11, 5.3e11, 6.9e11", "RPBE": "4.0e10, 8.5e10, 2.0e11, 3.3e11", "fastest_over_slowest": "7.9, 5.2, 3.2, 2.5"}}, "routes_in_PBEsol": {"barrier for hopping, in the easiest direction": "Routes of this height span the whole plane. On the corrected potential one of them has 4 moves, of 0.7, 0.9, 0.9 and 0.7 Å, and advances by (1.4, 2.4) Å."}, "sites_and_saddles_in_PBEsol": {"lowest site": {"place": "an fcc hollow (above no atom of the second layer)", "nearest_neighbours_A": "3 Ag at 2.59", "height_over_the_clean_slab's_outermost_atom_A": 1.96, "most_displaced_atom_of_the_slab": "Ag, by 0.07 Å", "adatom's_Bader_charge_e": -0.34, "adatom's_Hirshfeld_moment_muB": 0.0, "change_in_the_work_function_eV": 0.05, "atoms_around_the_adatom_A": "Pt 0.00 0.00 0.00; Ag -1.43 -0.83 -2.00; Ag 1.44 -0.82 -1.99; Ag 0.01 1.66 -2.00; Ag -2.75 1.60 -1.92; Ag 0.01 -3.19 -1.92; Ag 2.77 1.60 -1.92"}, "saddle of the hop": {"energy_over_the_lowest_site_eV": 0.045, "place": "0.3 Å from an hcp hollow (above an atom of the second layer)", "nearest_neighbours_A": "1 Ag at 2.57, 1 Ag at 2.58, 1 Ag at 2.66", "height_over_the_clean_slab's_outermost_atom_A": 1.97, "most_displaced_atom_of_the_slab": "Ag, by 0.12 Å", "adatom's_Bader_charge_e": -0.35, "adatom's_Hirshfeld_moment_muB": 0.0, "change_in_the_work_function_eV": 0.06, "adatom's_rough_share_of_the_motion_along_the_path": 0.69, "atoms_around_the_adatom_A": "Pt 0.00 0.00 0.00; Ag -1.19 0.99 -2.06; Ag 0.27 -1.53 -2.05; Ag 1.63 0.94 -1.88; Ag -2.48 -1.44 -1.86; Ag 0.25 3.35 -1.95; Ag 3.03 -1.46 -1.95"}, "other site 1": {"energy_over_the_lowest_site_eV": 0.002, "place": "a bridge", "nearest_neighbours_A": "2 Ag at 2.56, 1 Ag at 2.79, 1 Ag at 2.91", "height_over_the_clean_slab's_outermost_atom_A": 1.92, "most_displaced_atom_of_the_slab": "Ag, by 0.29 Å", "adatom's_Bader_charge_e": -0.35, "adatom's_Hirshfeld_moment_muB": 0.0, "change_in_the_work_function_eV": 0.05, "atoms_around_the_adatom_A": "Pt 0.00 0.00 0.00; Ag -0.64 1.35 -2.08; Ag 0.85 -1.23 -2.07; Ag -1.92 -1.11 -1.70; Ag 2.09 1.20 -1.64; Ag -3.39 1.25 -1.92; Ag -0.61 -3.57 -1.93"}, "other site 2": {"energy_over_the_lowest_site_eV": 0.041, "place": "an hcp hollow (above an atom of the second layer)", "nearest_neighbours_A": "3 Ag at 2.60", "height_over_the_clean_slab's_outermost_atom_A": 1.99, "most_displaced_atom_of_the_slab": "Ag, by 0.06 Å", "adatom's_Bader_charge_e": -0.34, "adatom's_Hirshfeld_moment_muB": 0.0, "change_in_the_work_function_eV": 0.06, "atoms_around_the_adatom_A": "Pt 0.00 0.00 0.00; Ag 1.42 0.81 -2.02; Ag -1.43 0.81 -2.01; Ag 0.00 -1.66 -2.00; Ag -0.01 3.18 -1.94; Ag 2.76 -1.61 -1.94; Ag -2.77 -1.61 -1.95"}}, "in_the_other_searches": {"r²SCAN+rVV10": {"lowest site": {"place": "a bridge", "nearest_neighbours_A": "2 Ag at 2.57, 1 Ag at 2.81, 1 Ag at 2.88", "size_of_the_adatom's_moment_muB": 0.01}, "saddle of the easiest hop": {"place": "an hcp hollow (above an atom of the second layer)", "nearest_neighbours_A": "2 Ag at 2.60, 1 Ag at 2.64", "size_of_the_adatom's_moment_muB": 0.01}}, "RPBE": {"lowest site": {"place": "a bridge", "nearest_neighbours_A": "2 Ag at 2.65, 1 Ag at 2.83, 1 Ag at 2.84", "size_of_the_adatom's_moment_muB": 0.0}, "saddle of the easiest hop": {"place": "an hcp hollow (above an atom of the second layer)", "nearest_neighbours_A": "2 Ag at 2.66, 1 Ag at 2.68", "size_of_the_adatom's_moment_muB": 0.0}}}, "clean_surface": {"work_function_eV": {"PBEsol": 4.76, "r²SCAN+rVV10": 4.68, "RPBE": 4.41}, "top_layer's_d_band_centre_from_the_Fermi_level_eV": {"PBEsol": {"Ag": -4.13}}, "largest_Hirshfeld_moment_of_an_atom_muB": {"PBEsol": 0.0, "r²SCAN+rVV10": 0.27, "RPBE": 0.0}}, "free_atom": {"moment_muB": {"PBEsol": 2.0, "r²SCAN+rVV10": 2.0, "RPBE": 2.0}, "has_fractional_occupations_in": ["PBEsol"]}, "notes_on_the_results": {"doubts": ["For the lowest site and saddle of the hop, the program warned in r²SCAN+rVV10 that it couldn't confirm the electronic state as the lowest.", "The clean slab is magnetic in r²SCAN+rVV10 (up to 0.27 μB on an atom), but not in PBEsol and RPBE. That magnetism may be an error of the functional, which its values then carry."]}, "run_times": ["r²SCAN+rVV10 relaxation of a bulk metal in the DFT code (1 atoms): 10 s on 8 vCPUs (AMD EPYC).", "r²SCAN+rVV10 relaxation of a clean slab (80 atoms): 1,376 s on 16 vCPUs (AMD EPYC).", "PBEsol relaxation of a bulk metal in the DFT code (1 atoms): 7 s on 8 vCPUs (AMD EPYC).", "PBEsol relaxation of a clean slab, 2 runs (80 atoms): 58 to 284 s each on 16 vCPUs (AMD EPYC).", "search for sites and paths on the learned potential PET-MAD-S v1.6.0 (81 atoms): 438 s on 8 vCPUs (Intel Xeon).", "PBEsol single points that steer the search in the DFT code, 3 runs (81 atoms): 12 to 22 s each on one H100.", "search for sites and paths on the learned potential PET-OMAD-S v1.0.0, corrected to the DFT points so far, 8 runs (81 atoms): 127 to 466 s each on 8 vCPUs (AMD EPYC, Intel Xeon).", "PBEsol points that settle a minimum, and its search for lower states, in the DFT code, 3 runs (81 atoms): 27 to 40 s each on one H100.", "PBEsol points that settle a saddle, and its search for lower states, in the DFT code, 2 runs (81 atoms): 32 to 42 s each on one H100.", "PBEsol single point of a clean slab, with the search for lower states, in the DFT code (80 atoms): 21 s on one H100.", "PBEsol states of a free atom in the DFT code (1 atoms): 16 s on 8 vCPUs (AMD EPYC).", "PBEsol single points for the adatom's vibrations in the DFT code, 2 runs (81 atoms): 21 s each on one H100.", "r²SCAN+rVV10 single point of a clean slab, with the search for lower states, in the DFT code (80 atoms): 51 s on one H100.", "r²SCAN+rVV10 states of a free atom in the DFT code (1 atoms): 323 s on 8 vCPUs (AMD EPYC).", "r²SCAN+rVV10 points that settle a saddle, and its search for lower states, in the DFT code, 2 runs (81 atoms): 82 to 101 s each on one H100.", "r²SCAN+rVV10 points that settle a minimum, and its search for lower states, in the DFT code, 3 runs (81 atoms): 77 to 92 s each on one H100.", "r²SCAN+rVV10 single points that steer the search in the DFT code (81 atoms): 40 s on one H100.", "RPBE relaxation of a bulk metal in the DFT code (1 atoms): 8 s on 8 vCPUs (AMD EPYC).", "RPBE relaxation of a clean slab, 2 runs (80 atoms): 76 to 295 s each on 16 vCPUs (AMD EPYC).", "RPBE single point of a clean slab, with the search for lower states, in the DFT code (80 atoms): 27 s on one H100.", "RPBE states of a free atom in the DFT code (1 atoms): 24 s on 8 vCPUs (AMD EPYC).", "RPBE points that settle a saddle, and its search for lower states, in the DFT code, 2 runs (81 atoms): 40 to 50 s each on one H100.", "RPBE points that settle a minimum, and its search for lower states, in the DFT code, 3 runs (81 atoms): 29 to 59 s each on one H100.", "RPBE single points that steer the search in the DFT code (81 atoms): 17 s on one H100."]}